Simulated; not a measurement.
{"formula": "K2Rh2NpS6", "space_group": "C2/m", "property": "orbital make-up of the electronic states", "method": {"name": "r²SCAN, with Löwdin's projections of the states", "program": "our DFT code", "known_error": "In our tests on 61 crystals, our DFT code and VASP agreed within 0.05 eV on a centre and 1 point on a share nine times in ten, but another choice of orbitals often changes a share by 10 to 60% of itself, and typically moves a centre by 0.1 eV, or by 0.3 for an early metal's d and 0.7 for a metal's p."}, "notes": ["Our DFT code projects the states on free atoms' orbitals, made orthogonal by Löwdin's method, and our own script averages over energy, so counts and shares are approximate.", "A shell's centre is the mean energy of the middle 80% of its filled states, over all its element's atoms, and its marks are the means around their 10% and 90% points. Its count includes its share of the bonds, so a formally empty shell has one too.", "Energies are from the valence-band top, and states are counted down to −12 eV, or −17 for K 3p, Np 6d and S 3p. A shell may have gaps between its marks, so its centre is a mean and needn't be a level. Weight in a distant band can pull a mark far out, and the centre too.", "In reality the 5f states of Np are much changed by spin–orbit coupling and by correlation, which are left out, so their figures are only a rough guide.", "The shares of the highest filled and the lowest empty state are means over any states that are degenerate with them. Those within 0.3 eV can differ, since a flatter band nearby can outweigh that state.", "The rest of the states lies in shells that aren't named, such as most elements' outer s, or in no orbital, as between the atoms. Most metals' empty p shells aren't projected on, so their neighbours' counts and shares take in part of that weight.", "The d shell of Np is wide enough to take in part of the neighbours' states, so its weight in the filled states can be too high.", "The remaining notes are on the crystal's structure and ground state.", "A partly filled 5f shell has several states in r²SCAN, and a calculation can end in one that is up to 0.1 eV per atom above the lowest, with another gap and another ranking of the magnetic orders.", "The ground state's moments on neptunium are the spins alone, without the orbital moments that spin–orbit coupling brings. The real moments on neptunium, and their order, may be quite different, or they may vanish.", "r²SCAN puts the filled 5f levels of neptunium too high and the empty ones too low, so the real gap may be much wider than r²SCAN's.", "With spin–orbit coupling a gap in r²SCAN is usually too narrow, so it needn't be nearer the real one than the gap without.", "r²SCAN can choose the wrong magnetic order, or give one to a crystal that really has none."], "values": {"filled_shells": {"K 3p": {"electrons_per_atom": 6.0, "centre_eV": -14.39, "lower_mark_eV": -14.6, "upper_mark_eV": -14.0}, "Rh 4d": {"electrons_per_atom": 7.8, "centre_eV": -2.74, "lower_mark_eV": -4.9, "upper_mark_eV": -0.8}, "Np 6d": {"electrons_per_atom": 2.4, "centre_eV": null, "lower_mark_eV": null, "upper_mark_eV": -1.5}, "Np 5f": {"electrons_per_atom": 4.0, "centre_eV": -0.66, "lower_mark_eV": -2.3, "upper_mark_eV": -0.1}, "S 3p": {"electrons_per_atom": 4.5, "centre_eV": -3.09, "lower_mark_eV": -5.0, "upper_mark_eV": -1.0}}, "shares_within_0.3_eV_of_the_valence_band_top_percent": {"Np 5f": 68, "S 3p": 25, "Rh 4d": 4, "the rest": 3}, "shares_within_0.3_eV_of_the_conduction_band_bottom_percent": {"Np 5f": 47, "S 3p": 22, "Rh 4d": 22, "Np 6d": 2, "the rest": 7}, "shares_of_the_highest_filled_state_percent": {"Np 5f": 69, "S 3p": 29, "the rest": 2}, "shares_of_the_lowest_empty_state_percent": {"Np 5f": 46, "Rh 4d": 27, "S 3p": 14, "Np 6d": 2, "the rest": 11}}, "structure": {"cell": {"a": 6.135, "b": 10.85, "c": 7.836, "beta": 104.03}, "sites": [["K", "4g", 0, 0.1583, 0], ["Rh", "4h", 0, 0.3338, 0.5], ["Np", "2c", 0, 0, 0.5], ["S", "4i", 0.3132, 0, 0.3134], ["S", "8j", 0.2387, 0.1841, 0.6834]], "relaxed_in": "r²SCAN", "starting_structure": "a calculated one from the Alexandria database"}, "ground_state": {"method": "r²SCAN", "program": "our DFT code", "energy_above_hull_meV_per_atom": 19, "magnetic_order": "antiferromagnetic"}, "notes_on_the_results": {"notes": ["Part of Np 6d lies far down, among the s bands, which pull its lower mark down to −13.0 eV, and can pull its centre too, which comes out at −5.11 eV, so neither is given as a value.", "The highest energy at which K 3p holds most of the states is −14.16 eV, with no empty range between that and the next filled states."]}, "run_times": {"this_property": ["Our DFT code, r²SCAN single point with density of states (22 atoms, 60 k-points, 400-point k-mesh for the density of states, spin-polarised): 5.7 min on 16 vCPUs (Intel Xeon)."]}}